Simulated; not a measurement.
{"formula": "Li2MgBr4", "space_group": "Cmmm", "property": "point defect", "of": {"defect": "Cu on Mg's site"}, "method": {"name": "HSE06 supercell at one k-point, with the atoms held where r²SCAN left them after a search in PBEsol, and corrected for its size", "program": "VASP 6.6.1, with our DFT code for the band gap and the permittivities, and pydefect 0.10.1 for the correction", "known_error": "Twelve levels of V to Ni in five semiconductors, none an oxide or halide, lay 0.2 eV too near the valence band on average and up to 0.75."}, "notes": ["Charges from +1 to −3 were calculated, in a supercell of 56 atoms whose images lie 11.0 Å apart. There, at one mean-value k-point, away from Γ, VASP relaxed 19 defect structures with PBEsol, and then, with r²SCAN, the best at each charge that the defect held. A relaxation stops, often at its first step in the second functional, once it is predicted to gain under 4 meV more in the first or 8 meV in the second, and that gain is counted. One that runs out of steps may have up to 50 meV left. The size correction (after Kumagai and Oba) uses a static permittivity of 9.3 to 10.4 by axis.", "VASP then ran HSE06 on five of the defect's structures and on the perfect cell, with the atoms held. Those are the states that were stable in r²SCAN or might become so, with any other spin that lay lowest in PBEsol but that neither of the two could hold, and the hybrid hasn't tested any other charge. The valence-band top is the perfect cell's highest level, moved by r²SCAN's step from its k-point to the true top, and the gap of 5.8 eV is HSE06's by our DFT code.", "Each charge's spin was chosen at a k-point that splits degenerate levels, and in PBEsol unless another came close there, so a higher one may be the true one. Only the nearest neighbours are listed, so longer bonds may be left out.", "The remaining notes are on the crystal's structure and ground state.", "The gap of a halide in r²SCAN is typically 25 to 35% too narrow, by our tests."], "caution": "Some of these results are doubtful; see the notes after them.", "values": {"host_band_gap_eV": 5.8, "stable_charges": [1, 0, -1, -3], "transition_levels": [{"charges": "+1/0", "above_valence_band_eV": 0.57, "below_conduction_band_eV": 5.23}, {"charges": "0/-1", "above_valence_band_eV": 2.35, "below_conduction_band_eV": 3.45}, {"charges": "-1/-3", "above_valence_band_eV": 5.6, "below_conduction_band_eV": 0.21}]}, "structure": {"cell": {"a": 7.791, "b": 11.025, "c": 3.864}, "sites": [["Li", "4e", 0.25, 0.25, 0], ["Mg", "2c", 0.5, 0, 0.5], ["Br", "4g", 0.2615, 0, 0], ["Br", "4j", 0, 0.2579, 0.5]], "relaxed_in": "r²SCAN", "starting_structure": "a calculated one from the Materials Project"}, "ground_state": {"method": "r²SCAN", "program": "our DFT code", "energy_above_hull_meV_per_atom": 2, "magnetic_order": "none"}, "notes_on_the_results": {"notes": ["As the Fermi level rises through the gap, the defect's charge goes from +1 to 0, then −1, then −3. (+1/0) lies 0.57 eV above the valence-band top and 5.23 eV below the conduction-band bottom. (0/−1) lies 2.35 eV above the valence-band top and 3.45 eV below the conduction-band bottom. (−1/−3) lies 5.60 eV above the valence-band top and 0.21 eV below the conduction-band bottom. It takes more than one electron at once (negative U), and there the charge −2 lies 0.63 eV higher.", "Counting from the valence-band top, the study from r²SCAN's energies, in the same gap, has (+1/0) at 0.98 eV; (0/−1) at 2.52 eV; (−1/−3) at 5.57 eV.", "At a charge of −1, it has 6 Br at 2.69 to 2.73 Å, where Mg had 6 Br at 2.68 Å. At a charge of 0, with one unpaired electron and 64% of the atoms' spin on one Cu, it has 6 Br at 2.52 to 2.87 Å, where Mg had 6 Br at 2.68 Å. At a charge of −3, it has 1 Br at 2.42 Å, 4 Li at 2.49 to 2.92 Å and 1 Mg at 2.51 Å, where Mg had 6 Br at 2.68 Å (of which 5 Br are now 3.18 to 3.88 Å away), and lies 0.9 Å off the site, and 2 Li atoms have moved 2.3 Å towards the defect's site. At a charge of +1, with two unpaired electrons and 38% of the atoms' spin on one Cu, it has 6 Br at 2.56 Å, where Mg had 6 Br at 2.68 Å.", "Where Cu has a partly filled d or f shell, its levels are less sure, since its structures and spins come from semilocal functionals, and a hybrid too can misplace such a shell. That near the conduction-band bottom, and at so high a charge, (−1/−3) may not lie in the gap at all, given the error of the correction for the cell's size.", "HSE06 often makes so wide a gap too narrow, by a few tenths of an eV or, in the widest, by over 2 eV, so levels may lie further from one edge or both than is given, and one just inside the true gap may be missed.", "The remaining notes are on the crystal's structure and ground state.", "Learned potentials relaxed some other structures of this formula and put them higher, and DFT didn't calculate them, so one may still be lower."]}, "run_times": {"this_property": ["Our DFT code, r²SCAN single point (7 atoms, 54 k-points): 5 s on 4 vCPUs (Intel Xeon).", "Our DFT code, HSE06 single point with band energies (7 atoms, 45 k-points, bands at 1 k-point): 10 s on 16 vCPUs (Intel Xeon).", "Our DFT code, r²SCAN single point with band energies (7 atoms, 128 k-points, bands at 4 k-points): 6 s on 4 vCPUs (Intel Xeon).", "Our DFT code, r²SCAN DFPT Γ-point phonons, permittivity and Born charges with their ground state (7 atoms, 54 k-points, further k-points of its own for the field's response): 15 s on 16 vCPUs (AMD EPYC).", "pydefect, finite-size charge corrections, 25 runs: 2 to 3 s each on 4 vCPUs, summing to 61 s.", "Its runs, timed or not, include those on the perfect crystal, and the semilocal search for the defect's structures."]}}